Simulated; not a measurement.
{"formula": "Sr3Ga3SbSi2O14", "space_group": "P321", "property": "dielectric response", "method": {"name": "r²SCAN perturbation theory, at 0 K", "program": "dft", "known_error": "In our tests against measurements, in r²SCAN, electronic permittivities of main-group and closed-shell compounds were typically 4% too high (65 crystals), and static ones under 20 were 4% off (85, mostly measured at room temperature)."}, "notes": ["The indices and the reflectance, at normal incidence, hold well below the gap and above the vibrations, and the polarisability is by Clausius and Mossotti's relation. A single permittivity is a mean over directions, and the single index and the reflectance follow from the mean electronic permittivity. The principal indices are listed lowest first, and the birefringence is their spread.", "Tensors have x along a and y in the plane of a and b, and a Born tensor is that of the atom at its site's listed position, with a row for each direction of the field. An element's sites are numbered in the structure's order.", "The listed frequencies are harmonic, at Γ and transverse, with each degenerate set given once. Stability away from Γ wasn't calculated.", "The static permittivity is for a cell that keeps its shape, so it leaves out any part from a piezoelectric strain.", "The values leave out spin–orbit coupling.", "The remaining notes are on the crystal's structure and ground state.", "The gap in r²SCAN is typically 20 to 30% too narrow, by our tests."], "values": {"static_permittivity": 12.5, "electronic_permittivity": 3.1, "ionic_permittivity": 9.43, "refractive_index": 1.76, "principal_refractive_indices": [1.753, 1.753, 1.777], "birefringence": 0.025, "reflectance_below_the_gap": 0.076, "electronic_polarisability_Å3_per_formula_unit": 29.8, "static_permittivity_tensor": [[10.7, 0, 0], [0, 10.7, 0], [0, 0, 16.2]], "electronic_permittivity_tensor": [[3.07, 0, 0], [0, 3.07, 0], [0, 0, 3.16]], "born_charges_e": [{"site": "Sr", "mean": 2.52, "tensor": [[2.71, 0, 0], [0, 2.44, -0.04], [0, -0.06, 2.42]]}, {"site": "Ga", "mean": 2.88, "tensor": [[3.06, 0, 0], [0, 2.64, 0.26], [0, -0.23, 2.95]]}, {"site": "Sb", "mean": 4.34, "tensor": [[3.97, 0, 0], [0, 3.97, 0], [0, 0, 5.08]]}, {"site": "Si", "mean": 3.05, "tensor": [[3.14, 0.03, 0], [-0.03, 3.14, 0], [0, 0, 2.87]]}, {"site": "O1", "mean": -1.81, "tensor": [[-1.64, 0.01, 0], [-0.01, -1.64, 0], [0, 0, -2.14]]}, {"site": "O2", "mean": -1.91, "tensor": [[-1.62, -0.02, 0.36], [-0.01, -1.95, 0.38], [0.35, 0.32, -2.15]]}, {"site": "O3", "mean": -1.93, "tensor": [[-2.67, 0.25, -0.11], [0.28, -1.52, -0.09], [-0.08, -0.1, -1.62]]}], "infrared_active_frequencies_cm-1": [57, 99, 101, 115, 122, 135, 145, 155, 175, 194, 197, 231, 240, 261, 261, 294, 315, 327, 327, 446, 449, 500, 529, 539, 544, 590, 598, 665, 677, 729, 878, 891, 932, 991], "permittivity_that_each_adds": [2.8, 0.91, 0.43, 0.25, 0.19, 0.1, 0.4, 0.67, 0.07, 1.2, 0.01, 0.01, 0.1, 0.37, 0.05, 0.28, 0.03, 0.09, 0.09, 0.34, 0.01, 0.0, 0.17, 0.01, 0.03, 0.03, 0.16, 0.19, 0.16, 0.0, 0.16, 0.01, 0.06, 0.07], "other_optical_frequencies_cm-1": [125, 199, 208, 239, 339, 557, 599, 758, 895, 999], "highest_polar_longitudinal_frequency_cm-1": 1032}, "structure": {"cell": {"a": 8.286, "c": 5.091}, "sites": [["Sr", "3e", 0.4324, 0, 0], ["Ga", "3f", 0.7493, 0, 0.5], ["Sb", "1a", 0, 0, 0], ["Si", "2d", "1/3", "2/3", 0.4674], ["O", "2d", "1/3", "2/3", 0.7812], ["O", "6g", 0.094, 0.2223, 0.7711], ["O", "6g", 0.1681, 0.6952, 0.3348]], "relaxed_in": "r²SCAN", "starting_structure": "a calculated one from the Materials Cloud three-dimensional crystals database, as copied in the data set Massive Atomic Diversity"}, "ground_state": {"method": "r²SCAN", "program": "dft", "energy_above_hull_meV_per_atom": 0, "magnetic_order": "none"}, "notes_on_the_results": {"notes": ["Of the 9.43 that the ions add to the mean permittivity, 2.80 comes from the vibration at 57 cm⁻¹ (kinetic energy 70% O and 22% Sr), 1.20 from that at 194 cm⁻¹ (63% O and 17% Ga) and 0.91 from that at 99 cm⁻¹ (64% Sr, 16% O and 15% Ga). The polar vibrations' mean frequency, weighted by what each adds and taken over inverse squares, is 91 cm⁻¹.", "The lowest optical vibration's kinetic energy is 70% O and 22% Sr, and the highest one's 57% O and 43% Si."]}, "run_times": {"this_property": ["r²SCAN DFPT Γ-point phonons, permittivity and Born charges with their ground state (23 atoms, 36 k-points, 36-point k-mesh for the density and further k-points of its own for the field's response): 61 s on 16 vCPUs (AMD EPYC)."]}}